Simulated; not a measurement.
{"defect": "interstitial H", "place": "0.6 Å into the amorphous HfO₂ from interface 2, the lower (001) face of Si under HfO₂", "stack": "HfO₂ on Si(001)", "series": ["interstitial H in a stack of HfO₂ on Si(001), by its depth at interface 2, the lower (001) face of Si under HfO₂"], "model": "The clean cell has 237 atoms and is 10.9 × 10.9 Å in the plane. It repeats 17 Å of Si and 14 Å of amorphous HfO₂, with no vacuum. The cell is a periodic stack of 17 Å of Si(001), at its own r²SCAN lattice in the plane, and 14 Å of amorphous HfO₂, of about 10.0 g/cm³. The channel's two faces have 24 Si–O and 4 Si–H bonds, and 2 Si–Si between their own atoms. The film has just enough oxygen to close every shell. The learned potentials NEP89 and PET-MAD melted the film and cooled it over about 160 ps, with restraints that kept the faces' chosen bonds, the layers and a small dipole, and kept it from crystallising. It was chosen from several such quenches for a clean gap and a weak field in the channel, in r²SCAN. r²SCAN made and undid 24 defects in it, to let it settle, and relaxed its atoms and its period. A real interface has many local structures, and this is only one model.", "method": "Plane-wave PAW DFT in our DFT code, with waves that fade out about a cutoff of 510 eV and end at 561, the one k-point (¼, ¼, ¼) and 0.01 eV of Gaussian smearing. The meta-GGA r²SCAN and the screened hybrid HSE06 each relaxed all the atoms, at a fixed lattice. The learned potential PET-MAD, which knows no charge, relaxed 68 starts near this site and proposed 18 forms. Rough neutral single points, and then the relaxed states' orbitals, suggested which charges could be stable with the Fermi level between about -1.6 and 2.7 eV on HSE06's scale below. No charge past ±4 was tried, nor past ±2 in a cell that differs from the clean one only by an O atom or an added H. r²SCAN relaxed the likeliest forms, and some that were built by rule, with the charge +1, 0 or −1. In each charge that it held, it also relaxed any new form among the lowest two that another learned potential found from those forms and 32 or more distortions. That search had two rounds, whose starts and forms are counted together, repeats included. The second had more and other distortions, and handed up to twice as many forms to r²SCAN. HSE06 relaxed the lowest of them and further starts, with the charge +1, 0 or −1. Each charge's lowest state was then solved again, in every functional, with a free spin and a search for lower electronic states. A charge counts only if it stays at the defect. Its periodic images are removed by this study's own solution of Komsa and Pasquarello's model, with a Gaussian charge and a fitted dipole between layers of calculated permittivity, lined up at the far atoms. As a check, HSE06 relaxed each state again in a cell of twice the area, without that search. A layer's band edges are calculated apart, in the same functional on a k-mesh, and lined up by the potential at its inner atoms. They are the bulk material's, and lack a thin layer's confinement, though a monolayer's are those of the lone sheet. A crystal's have r²SCAN's shift from spin–orbit coupling, which nothing else has, and a glass's lie in the tails of its bands. No energy has vibrations or temperature.", "known_errors": "Against 10 measured levels of dangling bonds at Si and SiC under SiO₂, HSE06 was 0.58 eV off on average (28% of the gap). That failed our check, as it did no better between like cases than predicting no change. On Si its +1/0 levels were on average 0.31 eV too low (28%), and its 0/−1 levels 0.13 eV too high (12%). On SiC those of a C adatom over a second-layer C, which may not be the measured centre, were 2.01 eV too high (62%). Against 46 measured levels of main-group defects in bulk crystals, placed in the middle of such stacks' channels, HSE06 gave a value for 43, and was 0.13 eV off on average (7% of the gap). That missed our marks, but beat predicting no change between like cases. Against 24 measured levels of transition metals placed likewise, HSE06 was 0.18 eV off on average (13% of the gap). That passed our check. Against 9 measured levels in insulators, which are less surely assigned, HSE06 gave a value for 7, and was 0.54 eV off on average (8% of the insulator's calculated gap), mostly too low. That missed our marks, but beat predicting no change between like cases. Against 36 measured valence offsets at insulators, HSE06 was 0.73 eV off on average (36% of their size), mostly too low. That missed our marks, but beat predicting no change between like cases. HSE06's isotropic hyperfine couplings were a median of 22% from 9 measured ones. That missed our marks, but beat predicting no change between like cases. This stack's HSE06 barrier for holes from Si into amorphous HfO₂, as a mean over its interfaces, is 0.20 eV (8%) under the median of 6 laboratories' measurements, which span 0.6 eV. This stack's HSE06 barrier for electrons from the valence edge of Si into amorphous HfO₂, as a mean over its interfaces, is 0.07 eV (2%) under one laboratory's measurement. A 4×4 k-mesh moved r²SCAN's formation energies of seven defects by up to 0.03 eV (about 1%) in a stack on Si that is 12 Å wide, and a Si vacancy's by 0.18 eV (about 5%) in one of 11 Å. The search for forms had one round unless the method says two, and it can miss a lower one, above all in a glass. After one round, a harder search put some charge over 0.1 eV lower in r²SCAN in 18 of 70 random defects, by 0.55 eV on average (19% of those formation energies) and up to 1.3. After two, a third round did so in 8 of 50 others, by 0.47 eV on average (23% of those formation energies) and up to 1.0. A state with fewer than two unpaired electrons had our DFT code's light search for lower electronic states, and its standard one lowered none of 180 such states. In 139 defects, VASP's r²SCAN levels on the same structures differed by 0.02 eV on average (0.8% of the first layer's HSE06 gap).", "notes": ["The defect may have further levels in its own layer's wider gap, since a charge whose orbital lies in the bands of Si can't be kept on it here.", "At a level outside the gap of Si, one of the two charges would in time give its carrier to those bands. It stays at the defect here, since this thin cell's gap is wider or its own atoms hold it."], "conventions": "Edges, levels and orbitals count from each functional's own valence edge of Si, where that layer comes nearest to the defect. A formation energy has the Fermi level there, and exchanges atoms with H₂ molecules. Atoms keep their numbers in the clean stack. The near atoms' places count from the defect's centre, with z across the layers. Each is at its periodic image nearest that, so a bond may cross the cell's edge. An IAO charge is an atom's charge in our DFT code's intrinsic atomic orbitals. A distortion includes any shift of whole layers against each other, which so small a cell can exaggerate.", "band_edges_eV": {"HSE06": {"Si": {"valence": 0.0, "conduction": 1.13}, "amorphous HfO₂": {"valence": -2.85, "conduction": 2.71}}, "HISS": {"Si": {"valence": 0.0, "conduction": 1.41}, "amorphous HfO₂": {"valence": -3.21, "conduction": 3.15}}, "TASK": {"Si": {"valence": 0.0, "conduction": 1.0}, "amorphous HfO₂": {"valence": -2.59, "conduction": 2.73}}, "r²SCAN": {"Si": {"valence": 0.0, "conduction": 0.76}, "amorphous HfO₂": {"valence": -2.32, "conduction": 2.12}}, "G₀W₀ from HSE06, in the bulk crystal, on HSE06's scale, with no like correction to the defect's levels": {"known_error": "G₀W₀'s edges aren't shown to be better than the hybrids'. It has no vertex terms or vibrations, its gap of Si is 1.41 eV, or 26% over the 1.12 measured at room temperature, and a start from r²SCAN made seven crystals' gaps 6 to 15% narrower.", "Si": {"valence": -0.55, "conduction": 0.86}}}, "lowest held charges as the Fermi level rises through the gap of Si": {"HSE06": ["+1", "−1"], "HISS": ["+1", "−1"], "TASK": ["+1", "−1"], "r²SCAN": ["+1", "−1"]}, "charge_transition_levels": [{"charges": "+1/0", "against Si": {"over the conduction edge": ["HSE06", "HISS", "TASK", "r²SCAN"]}, "in_HSE06": {"both_charges_can_be_the_lowest": false, "mass_weighted_distortion_angstrom_root_u": 6.7, "note": "The two charges differ in their bonds, so the distortion and any relaxation energy include that rebonding, which may have a barrier.", "from the edges of Si, eV": {"under_conduction": -0.57}, "from the edges of amorphous HfO₂, eV": {"over_valence": 4.54, "under_conduction": 1.01}, "eV in a cell of twice the area": 1.61}}, {"charges": "+1/−1", "eV": {"HSE06": 0.8, "HISS": 1.0, "TASK": 0.45, "r²SCAN": 0.51}, "against Si": {"in the gap": ["HSE06", "HISS", "TASK", "r²SCAN"]}, "in_HSE06": {"both_charges_can_be_the_lowest": true, "mass_weighted_distortion_angstrom_root_u": 8.7, "that without the shift of the whole Si against the rest": 7.9, "note": "The two charges differ in their bonds, so the distortion and any relaxation energy include that rebonding, which may have a barrier.", "from the edges of Si, eV": {"over_valence": 0.8, "under_conduction": 0.32}, "from the edges of amorphous HfO₂, eV": {"over_valence": 3.65, "under_conduction": 1.9}, "eV in a cell of twice the area": 0.79}}, {"charges": "0/−1", "against Si": {"under the valence edge": ["HSE06", "TASK", "r²SCAN"], "in the gap": ["HISS"]}, "in_HSE06": {"both_charges_can_be_the_lowest": false, "mass_weighted_distortion_angstrom_root_u": 3.8, "note": "The two charges differ in their bonds, so the distortion and any relaxation energy include that rebonding, which may have a barrier.", "from the edges of Si, eV": {"under_conduction": 1.21}, "from the edges of amorphous HfO₂, eV": {"over_valence": 2.77, "under_conduction": 2.79}, "at the fixed atoms of charge 0": {"vertical_level_eV": 0.37, "relaxation_energy_eV": 0.45}, "eV in a cell of twice the area": -0.03}}], "charge_states": [{"charge": "+1", "in_HSE06": {"net_spin_moment_mu_B": 0, "atoms": [{"atom": "H238", "bonds_angstrom": {"O126": 0.977}, "iao_charge": 0.41}], "new_bonds_angstrom": {"O126–H238": 0.98}, "largest_move_of_a_host_atom_angstrom": {"within 5 Å": 0.24, "beyond": 0.08}, "included_correction_for_periodic_images_eV": 0.03, "near_atoms_angstrom": {"H124": [-0.73, -0.02, -0.18], "Si6": [-0.94, 0.3, 1.3], "Si14": [0.92, 1.18, 2.46], "O137": [-0.17, 1.97, -2.35], "Hf169": [-2.35, -1.83], "O225": [-0.87, -0.65, -3.06], "O121": [1.72, 2.89], "Si13": [-1.55, 2.4], "Si7": [-2.55, 2.1, 1.28], "O152": [-1.03, -2.81, -1.93], "Si3": [2.45, 2.37, 1.16], "O125": [-2.55, 2.57, -0.27], "Hf174": [2.12, 2.24, -2.09], "O119": [2.21, -3.03, -0.58], "O118": [3.63, 1.31, 0.76], "Hf147": [-2.17, 2.49, -2.21], "H238": [0.33, 4.27, -0.51], "O126": [-0.33, 4.98, -0.44]}}, "change of HSE06's formation energy in a cell of twice the area, eV": 0.02, "higher_forms_without_the_electronic_search": {"r²SCAN": [{"eV_higher": 0.33, "net_spin_moment_mu_B": 0, "new_bonds_angstrom": {"O121–H238": 0.99}}, {"eV_higher": 0.73, "net_spin_moment_mu_B": 0, "new_bonds_angstrom": {"Si8–H238": 1.66, "Si16–H238": 1.61}, "broken_bonds_angstrom": {"Si8–Si16": 3.12, "O123–Hf211": 3.05}}, {"eV_higher": 0.78, "net_spin_moment_mu_B": 0, "new_bonds_angstrom": {"Si8–H238": 1.66, "Si15–H238": 1.59}, "broken_bonds_angstrom": {"Si8–Si15": 3.16, "O123–Hf211": 2.95}}, {"eV_higher": 1.58, "net_spin_moment_mu_B": 0, "new_bonds_angstrom": {"Si6–H238": 1.5, "H124–Hf169": 2.16}}]}}, {"charge": "0", "in_HSE06": {"net_spin_moment_mu_B": 1, "atoms": [{"atom": "H238", "bonds_angstrom": {"Si6": 1.498}, "iao_charge": -0.07}, {"atom": "Si14", "bonds_angstrom": {"Si24": 2.321, "Si3": 2.331, "Si17": 2.34}, "bond_angles_degrees": [100.2, 113.8, 116.8], "iao_charge": -0.09, "iao_charge_in_the_clean_stack": -0.1}, {"atom": "Si6", "bonds_angstrom": {"H238": 1.498, "H124": 1.621, "Si13": 2.339, "Si7": 2.453}, "bond_angles_degrees": [76.5, 87.7, 90.7, 111.1, 121.6, 125.1], "iao_charge": 0.1, "iao_charge_in_the_clean_stack": 0.05}], "new_bonds_angstrom": {"Si6–H238": 1.5, "H124–Hf169": 2.1}, "broken_bonds_angstrom": {"Si6–Si14": 2.66}, "largest_move_of_a_host_atom_angstrom": {"within 5 Å": 1.5, "beyond": 0.08}, "hirshfeld_spins": {"Si14": 0.3, "Si6": 0.12, "Si7": 0.06, "H124": 0.06}, "hyperfine_couplings_MHz": [{"atom": "Si14", "isotope": "Si-29", "isotropic": -111.1, "principal_values": [-203.9, -65.1, -64.3]}, {"atom": "H124", "isotope": "H-1", "isotropic": 157.7, "principal_values": [155.0, 155.3, 162.7]}, {"atom": "H238", "isotope": "H-1", "isotropic": 76.6, "principal_values": [73.9, 77.0, 79.0]}, {"atom": "Si7", "isotope": "Si-29", "isotropic": -28.2, "principal_values": [-47.9, -18.5, -18.2]}], "localised_orbitals": [{"eV": 0.33, "spin": "down", "filling": 0.0, "share_on_the_near_atoms": 0.64, "largest_shares": {"Si14": 0.27, "Si6": 0.1, "H124": 0.08, "Si7": 0.06}}], "included_correction_for_periodic_images_eV": -0.01, "near_atoms_angstrom": {"H238": [0.0, 0.0, 0.0], "Si6": [-1.03, 0.2, 1.07], "H124": [-2.22, -0.13, 0.02], "Si14": [0.93, 1.19, 2.57], "O137": [-0.18, 1.99, -2.35], "Hf169": [-2.36, -1.15, -1.81], "O225": [-0.9, -0.63, -3.06], "O121": [1.78, 2.75, -0.16], "Si13": [-1.81, -1.58, 2.37], "Si7": [-2.51, 2.15], "O152": [-1.09, -2.77, -1.9], "Si3": [2.47, 2.28, 1.21], "O125": [-2.61, 2.58, -0.3], "Hf174": [2.11, 2.31, -2.07], "O119": [2.24, -2.98, -0.57], "O118": [3.68, 1.24, 0.86], "Hf147": [-2.14, 2.56, -2.23], "Si17": [2.36, -0.28, 3.71], "Si24": [-0.35, 2.61, 3.87]}}, "change of HSE06's formation energy in a cell of twice the area, eV": -0.07, "higher_forms_without_the_electronic_search": {"HSE06": [{"eV_higher": 0.03, "net_spin_moment_mu_B": 1, "new_bonds_angstrom": {"Si8–H238": 1.49, "O126–Hf147": 2.29, "Hf179–O181": 2.5}, "broken_bonds_angstrom": {"Si8–Si16": 3.26}}], "r²SCAN": [{"eV_higher": 0.08, "net_spin_moment_mu_B": 1, "new_bonds_angstrom": {"Si8–H238": 1.49, "O126–Hf147": 2.28, "Hf179–O181": 2.5}, "broken_bonds_angstrom": {"Si8–Si16": 3.25}}, {"eV_higher": 0.45, "net_spin_moment_mu_B": 1, "new_bonds_angstrom": {"Si15–H238": 1.62}}]}}, {"charge": "−1", "formation_energy_eV": {"HSE06": 1.11, "HISS": 1.31, "r²SCAN": 0.83}, "in_HSE06": {"net_spin_moment_mu_B": 0, "atoms": [{"atom": "H238", "bonds_angstrom": {"Si6": 1.494}, "iao_charge": -0.09}, {"atom": "Si6", "bonds_angstrom": {"H238": 1.494, "Si13": 2.335, "Si14": 2.374, "Si7": 2.412}, "bond_angles_degrees": [102.2, 103.0, 107.0, 109.3, 116.0, 118.0], "iao_charge": 0.12, "iao_charge_in_the_clean_stack": 0.05}, {"atom": "H124", "bonds_angstrom": {"Hf169": 1.914}, "iao_charge": -0.33, "iao_charge_in_the_clean_stack": -0.13}], "new_bonds_angstrom": {"Si6–H238": 1.49, "H124–Hf169": 1.91, "Hf179–O181": 2.55}, "broken_bonds_angstrom": {"Si6–H124": 2.1}, "largest_move_of_a_host_atom_angstrom": {"within 5 Å": 1.72, "beyond": 0.27}, "included_correction_for_periodic_images_eV": 0.02, "near_atoms_angstrom": {"H238": [-0.16, 0.0, -0.1], "Si6": [-0.84, 0.25], "H124": [-2.42, -0.32, -0.06], "Si14": [0.93, 1.13, 2.53], "O137": [-0.16, 2.0, -2.34], "Hf169": [-2.37, -1.13, -1.79], "O225": [-0.87, -0.62, -3.03], "O121": [1.81, 2.77, -0.15], "Si13": [-1.81, -1.56, 2.31], "Si7": [-2.47, 2.04, 1.22], "O152": [-1.13, -2.8], "Si3": [2.48, 2.28], "O125": [-2.59, 2.53, -0.31], "O119": [2.23, -2.96, -0.55], "Hf174": [2.16, 2.34, -2.05], "O118": [3.69, 1.24, 0.86], "Hf147": [-2.13, 2.55, -2.23]}}, "change of HSE06's formation energy in a cell of twice the area, eV": -0.01, "higher_forms_without_the_electronic_search": {"r²SCAN": [{"eV_higher": 0.25, "net_spin_moment_mu_B": 0, "new_bonds_angstrom": {"Si8–H238": 1.49, "Hf179–O181": 2.48}, "broken_bonds_angstrom": {"Si8–O116": 2.75}}, {"eV_higher": 0.64, "net_spin_moment_mu_B": 0, "new_bonds_angstrom": {"Si8–H238": 1.49, "O126–Hf147": 2.18, "Hf179–O181": 2.42}}, {"eV_higher": 1.12, "net_spin_moment_mu_B": 0, "new_bonds_angstrom": {"Si16–H238": 1.6}, "broken_bonds_angstrom": {"Si16–Si22": 2.7}}, {"eV_higher": 1.19, "net_spin_moment_mu_B": 0, "new_bonds_angstrom": {"Si3–H238": 1.68}}]}}], "agreement_of_the_functionals": {"formation_energies_of_one_sign": "3 of 3"}, "run_times": ["r²SCAN relaxation in our DFT code, 33 runs (237 to 238 atoms): 120 to 1,291 s each on 16 vCPUs (AMD EPYC, Intel Xeon, Intel Xeon 6975P-C).", "search of the defect's forms with the learned potential PET-MAD, 2 runs (238 atoms): 294 to 644 s each on 16 vCPUs (AMD EPYC, Intel Xeon).", "r²SCAN single point with a search for lower states in our DFT code, 4 runs (237 to 238 atoms): 243 to 626 s each on 16 vCPUs (AMD EPYC, Intel Xeon, Intel Xeon 6975P-C).", "r²SCAN rough single points on the proposed forms in our DFT code, 6 runs (238 atoms): 50 to 284 s each on 16 vCPUs (AMD EPYC, AMD EPYC 9755, Intel Xeon).", "relaxations with a learned potential, and not DFT, 6 runs (238 atoms): 6 to 13 s each on one shared H100.", "HSE06 relaxation in our DFT code, 3 runs (237 to 238 atoms): 712 to 1,267 s each on 16 vCPUs (AMD EPYC, AMD EPYC 9755, Intel Xeon 6975P-C).", "HSE06 single point with a search for lower states in our DFT code, 5 runs (237 to 238 atoms): 1,138 to 2,359 s each on 32 vCPUs (AMD EPYC, Intel Xeon).", "HSE06 relaxation in our DFT code, 2 runs (238 atoms): 1,217 to 1,489 s each on 32 vCPUs (AMD EPYC 9755).", "HISS single point with a search for lower states in our DFT code, 4 runs (237 to 238 atoms): 1,365 to 1,753 s each on 32 vCPUs (AMD EPYC).", "TASK single point with a search for lower states in our DFT code, 4 runs (237 to 238 atoms): 240 to 406 s each on 16 vCPUs (AMD EPYC, Intel Xeon).", "HSE06 relaxation in our DFT code (474 atoms): 61 s on one H200.", "HSE06 relaxation in our DFT code, 3 runs (475 atoms): 59 to 120 s each on one H100."]}